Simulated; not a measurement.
{"formula": "C4H4CoN2O6V2", "space_group": "C2/c", "property": "refractive index and optical absorption", "method": {"name": "r²SCAN+rVV10 by independent particles, moved to HSE06's gap, without excitons, local fields, phonons or spin–orbit coupling", "program": "dft", "known_error": "We have no test on magnets, and in our tests on 54 other crystals with direct gaps over 1.2 eV, it missed the refractive index measured below the gap by 3% on average."}, "notes": ["The onsets share the error of HSE06's gap. In our tests on 44 magnetic insulators of 3d metals, HSE06 missed the measured gap, mostly an edge of absorption, by 0.7 eV on average, and was usually too wide.", "Coordinates of k are in the reciprocal axes of the conventional cell.", "The remaining notes are on the crystal's structure and ground state.", "Without a U, the gap in r²SCAN+rVV10 of a compound with moments on an open d shell can be several times too narrow.", "r²SCAN+rVV10 can choose the wrong magnetic order, or give one to a crystal that really has none."], "caution": "Some of these results are doubtful; see the notes after them.", "structure": {"cell": {"a": 12.778, "b": 9.746, "c": 6.988, "beta": 111.73}, "sites": [["Co", "4c", 0.25, 0.25, 0], ["V", "8f", 0.1062, 0.0239, 0.1927], ["C", "4e", 0, 0.415, 0.25], ["C", "4e", 0, 0.6876, 0.25], ["C", "8f", 0.0992, 0.4884, 0.3387], ["O", "8f", 0.0598, 0.0465, 0.4223], ["O", "8f", 0.1728, 0.1649, 0.1788], ["O", "8f", 0.1987, 0.0991, 0.8077], ["N", "8f", 0.0992, 0.3739, 0.839], ["H", "4e", 0, 0.304, 0.25], ["H", "4e", 0, 0.7985, 0.25], ["H", "8f", 0.1798, 0.4377, 0.4106]], "relaxed_in": "r²SCAN+rVV10", "starting_structure": "a measured one from the Crystallography Open Database"}, "values": {"refractive_index_at_long_wavelengths": 2.05, "electronic_permittivity": 4.18, "refractive_index_at_589_nm": 2.14, "refractive_index_at_589_nm_by_polarisation": {"at 15° from c": 1.95, "at 37° from a": 2.17, "along b": 2.28}, "birefringence_at_long_wavelengths": 0.29, "birefringence_at_589_nm": 0.334, "abbe_number": 13, "onset_of_direct_absorption_at_1_per_μm_eV": 3.07, "onset_above_band_gap_eV": 0.09, "onset_of_direct_absorption_at_10_per_μm_eV": 3.35, "direct_absorption_at_589_nm_per_μm": 0, "efficiency_of_an_ideal_solar_cell_0.5_μm_thick_by_direct_absorption_percent": 3.7}, "ground_state": {"method": "r²SCAN+rVV10", "program": "dft", "energy_above_hull_meV_per_atom": 150, "magnetic_order": "antiferromagnetic"}, "notes_on_the_results": {"notes": ["Every transition is moved up by 1.73 eV, which makes the least direct gap 3.00 eV, as in HSE06. The band gap in HSE06 is 2.98 eV, and without phonons nothing is absorbed between the two.", "The transition across r²SCAN+rVV10's least direct gap, at the zone-boundary point k = (0.5, 0.5, 0), is forbidden or nearly so: its Kane energy 2|p|²/m is under 0.01 eV. No transition at that point up to 3.0 eV higher has a mean Kane energy of 1 eV.", "Some polarisation reaches 1 per μm at 3.04 eV, and at 3.18 eV all of them do, a spread of 0.14 eV. The first polarisation lies at 34° from c and the last at 19° from a, 83° apart.", "Up to 10 eV, the mean ε₂, smoothed, has peaks of 2.3 at 3.5 eV, 1.8 at 4.1 eV and 6.7 at 7.0 eV.", "Sunlight (AM1.5G) offers 2.0 mA/cm² above the band gap of 2.98 eV, of which a film 500 nm thick on a mirror, with no reflection at its front, absorbs 1.5. With only the radiative loss of a perfect absorber with that gap, a film's efficiency would be 3.7%. That is as uncertain as the absorption near the edge.", "The shift exceeds the gap that it corrects, so the strength of the absorption near the edge is uncertain. Where that absorption is strong, the index is uncertain too, even at long wavelengths. In a magnet one shift for all transitions is crude, and those within an ion's own shell, which colour many such crystals, are missing.", "The remaining notes are on the crystal's structure and ground state.", "Learned potentials relaxed some other structures of this formula and put them higher, and DFT didn't calculate them, so one may still be lower."]}, "run_times": {"this_property": ["HSE06 single point with band energies (38 atoms, 3×3×3 k-mesh, bands at 8 k-points, spin-polarised): 4.4 min on 16 vCPUs (AMD EPYC).", "r²SCAN+rVV10 single point with independent-particle optics, 2 runs (38 atoms, 120 k-points, spin-polarised): 5.2 min (1 k-point for the optics, 77 empty bands) and 65 min (126 empty bands) on 16 vCPUs (AMD EPYC).", "Together these used 20 vCPU-hours."]}}